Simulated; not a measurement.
{"formula": "Fr2CoSe2", "space_group": "Ibam", "property": "refractive index and optical absorption", "method": {"name": "r²SCAN+rVV10 by independent particles, moved to HSE06's gap, without excitons, local fields, phonons or spin–orbit coupling", "program": "dft", "known_error": "We have no test on magnets, and in our tests on 54 other crystals with direct gaps over 1.2 eV, it missed the refractive index measured below the gap by 3% on average."}, "notes": ["In a magnet one shift for all transitions is crude, and those within an ion's own shell, which colour many such crystals, are missing.", "HSE06 can open a false gap in a magnetic chalcogenide, pnictide or intermetallic compound of V, Cr, Fe, Co or Ni that is really a metal, or make a real gap far too wide: in one of our tests three times the measured one.", "The onsets share the error of HSE06's gap. In our tests on 44 magnetic insulators of 3d metals, HSE06 missed the measured gap, mostly an edge of absorption, by 0.7 eV on average, and was usually too wide.", "The remaining notes are on the crystal's structure and ground state.", "Nearly all the compounds of Fr from which the hull is built are copies of like elements' compounds, so a missing competing phase is likelier than usual.", "Without a U, the gap in r²SCAN+rVV10 of a compound with moments on an open d shell can be several times too narrow.", "r²SCAN+rVV10 can choose the wrong magnetic order, or give one to a crystal that really has none."], "structure": {"cell": {"a": 7.489, "b": 14.501, "c": 6.584}, "sites": [["Fr", "8j", 0.1658, 0.3497, 0], ["Co", "4a", 0, 0, 0.25], ["Se", "8j", 0.1673, 0.0911, 0]], "relaxed_in": "r²SCAN+rVV10", "starting_structure": "a guess, made by putting other elements into another crystal's structure, with its cell estimated from like compounds, by learned potentials and a fit to DFT's volumes"}, "values": {"refractive_index_at_long_wavelengths": 2.09, "electronic_permittivity": 4.36, "refractive_index_at_589_nm": 2.2, "refractive_index_at_589_nm_by_polarisation": {"along a": 2.12, "along b": 2.13, "along c": 2.34}, "birefringence_at_long_wavelengths": 0.153, "birefringence_at_589_nm": 0.218, "abbe_number": 11, "onset_of_direct_absorption_at_1_per_μm_eV": 2.94, "onset_above_band_gap_eV": 0.15, "onset_of_direct_absorption_at_10_per_μm_eV": 3.01, "direct_absorption_at_589_nm_per_μm": 0, "efficiency_of_an_ideal_solar_cell_0.5_μm_thick_by_direct_absorption_percent": 5.0}, "ground_state": {"method": "r²SCAN+rVV10", "program": "dft", "energy_above_hull_meV_per_atom": 0, "magnetic_order": "antiferromagnetic"}, "notes_on_the_results": {"notes": ["Every transition is moved up by 1.42 eV, which makes the least direct gap 2.94 eV, as in HSE06. The band gap in HSE06 is 2.79 eV, and without phonons nothing is absorbed between the two.", "The transition across r²SCAN+rVV10's least direct gap is weak: its Kane energy 2|p|²/m is 0.14 eV, as a mean over polarisations (0.00 along a, 0.00 along b and 0.43 along c). That is summed over the 2 transitions within about 0.03 eV of the lowest. The first transition at that point whose mean Kane energy is 1 eV or more lies 1.99 eV higher. But absorption is strong just above that gap, so the transition across the least direct gap doesn't describe the edge.", "Some polarisation reaches 1 per μm at 2.94 eV, and at 3.12 eV all of them do, a spread of 0.19 eV. By axis, it is first reached at 3.12 eV along a, 3.11 eV along b and 2.94 eV along c.", "Up to 10 eV, the mean ε₂, smoothed by 0.1 eV, has peaks of 2.7 at 3.7 eV, 4.5 at 4.9 eV and 5.5 at 7.1 eV.", "Sunlight (AM1.5G) offers 3.2 mA/cm² above the band gap of 2.79 eV, of which a film 500 nm thick on a mirror, with no reflection at its front, absorbs 2.2 by direct transitions. With only the radiative loss of a perfect absorber with that gap, a film's efficiency would be 5.0%."]}, "run_times": {"this_property": ["HSE06 single point with band energies (20 atoms, 8 k-points, bands at 1 k-point, spin-polarised): 44 s on 32 vCPUs (Intel Xeon).", "r²SCAN+rVV10 single point with independent-particle optics, 2 runs (20 atoms, 60 k-points, spin-polarised): 2.2 min (1 k-point for the optics, 61 empty bands) and 46 min (141 empty bands, k·p interpolation between the k-points) on 16 vCPUs (Intel Xeon).", "Together these used 13 vCPU-hours."]}}